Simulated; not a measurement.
{"formula": "Pr2O2Te", "space_group": "I4/mmm", "property": "lattice thermal conductivity", "of": {"temperature_K": 600}, "method": {"name": "the phonons' Boltzmann equation with three-phonon, four-phonon and isotope scattering, and wave-like tunnelling between branches, on forces from r²SCAN", "program": "Our DFT code, phono3py 4.13 and FourPhonon 1.3, with our own scripts for the force constants", "known_error": "In our test of r²SCAN near 300 K on 44 crystals that are bonded in three dimensions, it lay typically 13% above single crystals' measured values and 50% above polycrystals', and one in ten was off by a factor of 2."}, "notes": ["The conductivity is a mean over directions, for the perfect lattice as it is at 0 K, whether or not that survives to this temperature.", "The force constants were fitted to the forces in 102 randomly displaced supercells, with Born charges found by perturbation theory in our DFT code with r²SCAN.", "The strongest bonds set the cubic forces' share, which says little of a loosely held atom.", "The carriers' medians are weighted by the heat that each mode carries, and that of the free path needn't be the product of the other two. These medians follow whichever modes still carry the heat, so more scattering can raise them.", "The carriers' speed along a direction is only its part that way, and the figures that name no direction are of the mean.", "Branches are counted from the lowest at each wavevector.", "The phonons' mesh has 2,890 wavevectors, and a listed mode's share of the heat is that of all its equivalent wavevectors together. The modes nearest Γ also stand for the longer waves that the mesh misses, so their shares, and those of the lowest frequencies, depend on the mesh. The four-phonon rates are sampled at random, so the lifetime and share of a mode that is scattered mostly that way can be far off.", "Tunnelling between branches is in the conductivity, and is left out of the shares of the heat and of the medians.", "The 4f levels of Pr, which scatter phonons and hold heat in a real crystal, are left out.", "Wavevectors q are in the reciprocal axes of the conventional cell.", "Our tests of these vibrations against measurement had no crystal with a partly filled 4f shell in the core.", "The values leave out spin–orbit coupling.", "The remaining notes are on the crystal's structure and ground state.", "Pr is calculated as trivalent, with its 4f electrons held in the core, so their moment and levels are left out. Its PAW file is pslibrary's, regenerated with an added f projector that was set by agreement with VASP.", "Pr's filled 4f level can really lie above the anions' bands, and narrow the gap greatly.", "The gap in r²SCAN is usually too narrow, unless a real 4f level lies inside it.", "With spin–orbit coupling a gap in r²SCAN is usually too narrow, so it needn't be nearer the real one than the gap without.", "The ground state's values with spin–orbit coupling are our DFT code's without it, plus the changes that VASP finds in r²SCAN, since our DFT code can't add it with our PAW files that hold 4f electrons in the core."], "caution": "The crystal's structure or ground state is in some doubt; see the notes after the results.", "structure": {"cell": {"a": 4.097, "c": 13.063}, "sites": [["Pr", "4e", 0, 0, 0.3406], ["O", "4d", 0, 0.5, 0.25], ["Te", "2a", 0, 0, 0]], "relaxed_in": "r²SCAN", "starting_structure": "a measured one from the Crystallography Open Database"}, "values": {"conductivity_W_per_m_K": 3.4, "conductivity_by_axis_W_per_m_K": {"a": 4.3, "b": 4.3, "c": 1.6}, "isotopically_pure_conductivity_W_per_m_K": 3.4, "conductivity_in_100_nm_grains_W_per_m_K": 2.9, "conductivity_by_axis_within_one_100_nm_grain_W_per_m_K": {"a": 3.7, "b": 3.7, "c": 1.2}, "frequency_below_which_heat_is_carried_in_100_nm_grains_cm-1": {"50%": 84, "90%": 397}, "percent_of_heat_by_the_lowest_three_branches_in_100_nm_grains": 48, "lattice_thermal_diffusivity_mm2_per_s": 1.9, "isochoric_heat_capacity_MJ_per_m3_K": 1.82, "heat_carriers": {"median_free_path_nm": 6.1, "median_speed_km_per_s": 2.3, "median_lifetime_ps": 3.5, "percent_of_heat_capacity_that_carries_half_the_heat": 7.3}, "heat_carriers_along_the_best_direction": {"median_speed_km_per_s": 1.9, "median_lifetime_ps": 3.1, "percent_of_heat_capacity_that_carries_half_the_heat": 5.7}, "heat_carriers_along_the_worst_direction": {"median_speed_km_per_s": 1.8, "median_lifetime_ps": 6.8, "percent_of_heat_capacity_that_carries_half_the_heat": 0.43}, "frequency_below_which_heat_is_carried_cm-1": {"50%": 74, "90%": 388}, "percent_of_heat_by_frequency_cm-1": {"0 to 50": 30, "50 to 100": 34, "100 to 150": 10, "150 to 200": 4, "200 to 250": 0, "250 to 300": 0, "300 to 350": 3, "350 to 400": 10, "400 to 450": 4, "over 450": 4}, "percent_of_heat_by_branch": {"1": 11, "2": 27, "3": 18, "4": 6, "5": 4, "6": 4, "7 to 15": 30}, "modes_that_carry_the_most_heat": [{"branch": 3, "at": "q = (1/17, 0, 0)", "equivalent_wavevectors": 4, "frequency_cm-1": 23, "speed_km_per_s": 4.8, "lifetime_ps": 52, "percent_of_heat": 3.6}, {"branch": 2, "at": "q = (1/17, 0, 1/5)", "equivalent_wavevectors": 8, "frequency_cm-1": 19, "speed_km_per_s": 2.7, "lifetime_ps": 67, "percent_of_heat": 2.6}, {"branch": 2, "at": "q = (1/17, 1/17, 0)", "equivalent_wavevectors": 4, "frequency_cm-1": 20, "speed_km_per_s": 3.0, "lifetime_ps": 110, "percent_of_heat": 2.5}, {"branch": 3, "at": "q = (0, 0, 1/5)", "equivalent_wavevectors": 2, "frequency_cm-1": 21, "speed_km_per_s": 4.1, "lifetime_ps": 43, "percent_of_heat": 1.2}, {"branch": 2, "at": "q = (1/17, 0, 0)", "equivalent_wavevectors": 4, "frequency_cm-1": 13, "speed_km_per_s": 2.6, "lifetime_ps": 54, "percent_of_heat": 1.1}, {"branch": 3, "at": "q = (2/17, 0, 0)", "equivalent_wavevectors": 4, "frequency_cm-1": 46, "speed_km_per_s": 4.5, "lifetime_ps": 19, "percent_of_heat": 0.8}, {"branch": 3, "at": "q = (1/17, 1/17, 0)", "equivalent_wavevectors": 4, "frequency_cm-1": 31, "speed_km_per_s": 4.3, "lifetime_ps": 17, "percent_of_heat": 0.8}, {"branch": 3, "at": "q = (2/17, 1/17, 1/5)", "equivalent_wavevectors": 16, "frequency_cm-1": 50, "speed_km_per_s": 3.7, "lifetime_ps": 6.6, "percent_of_heat": 0.7}], "heat_capacity_weighted_anharmonic_linewidth_percent_of_frequency": 3.0, "cubic_forces_at_classical_thermal_displacements_percent_of_harmonic": 22, "four_phonon_percent_of_heat_carrying_phonons_scattering": 22, "tunnelling_percent_of_conductivity": 4}, "ground_state": {"method": "r²SCAN", "program": "our DFT code", "energy_above_hull_meV_per_atom": 0, "magnetic_order_without_4f_moments": "none"}, "notes_on_the_results": {"notes": ["The conductivity would be 39% higher without four-phonon scattering, and 5% lower in the relaxation-time approximation.", "Our own correction for the longest sound waves, which phono3py's mesh samples poorly, gives 5% of the conductivity.", "The grains' walls are taken to scatter every phonon. The conductivity in grains includes 0.15 W/(m K) of tunnelling, which was calculated again with the walls' scattering added to the modes' widths. The values by axis within one grain include tunnelling.", "Tunnelling isn't calculated again for the mean values without four-phonon scattering and with one isotope of each element, but is held at 0.15 W/(m K).", "By the fitted force constants, the lowest optical mode at Γ is 69 cm⁻¹, moving the atoms mostly perpendicular to c, with 71% of its kinetic energy on Te and 27% on Pr; and the lowest mode of the waves that double the cell, at the zone-boundary point q = (0, 0, 1), is 34 cm⁻¹, moving the atoms mostly perpendicular to c, with 91% of its kinetic energy on Pr. Under 40 cm⁻¹ the fit can be off by tens of cm⁻¹, and can hide a weak instability. A mode can be low because its atoms are heavy, so these shares needn't show which atom is held most loosely.", "A separate calculation of its harmonic spectrum, by frozen waves, found no imaginary mode at its own wavevectors.", "The remaining notes are on the crystal's structure and ground state.", "The ground state's band edges weren't searched for again with spin–orbit coupling, so its gap with that may be too wide."]}, "run_times": {"this_property": ["Drawing of randomly displaced supercells: 1 s on 4 vCPUs (Intel Xeon).", "Our DFT code, r²SCAN single point, 106 runs: from 12 s (20 atoms, 6 k-points) to 39 s (30 atoms, 2×2×2 k-mesh) on 4 vCPUs, summing to 38 min.", "Our DFT code, r²SCAN DFPT permittivity and Born charges with their ground state (5 atoms, 147 k-points, 256-point k-mesh for the field's response in a reduced basis, 1,872-point k-mesh for the sum of the electric susceptibility): 1.8 min on 4 vCPUs (AMD EPYC 9R45).", "phono3py and FourPhonon, phonon Boltzmann transport with three-phonon scattering and randomly sampled four-phonon processes, after a fit of force constants to given forces (5 atoms, 2,890 three-phonon q-points): 2.6 min on 16 vCPUs (AMD EPYC).", "Together these used 3.4 vCPU-hours."]}}